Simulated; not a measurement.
{"formula": "AcPuN3", "space_group": "C2/m", "property": "band gap", "method": {"name": "HSE06, without phonons or spin–orbit coupling", "program": "dft", "known_error": "We have no test on such magnets, and in our tests on four magnetic dioxides of actinides HSE06 missed the measured gap by 0.3 eV on average."}, "notes": ["Whether the gap is direct is judged in the zone of the magnetic cell, which is twice as large as the crystal's primitive cell and folds its bands.", "Spin–orbit coupling, which is left out, splits the 5f bands of plutonium, and may change this gap markedly.", "The remaining notes are on the crystal's structure and ground state.", "A partly filled 5f shell has several states in r²SCAN, and a calculation can end in one that is up to 0.1 eV per atom above the lowest, with another gap and another ranking of the magnetic orders.", "r²SCAN puts the filled 5f levels of plutonium too high and the empty ones too low, so the real gap may be much wider than r²SCAN's.", "r²SCAN can choose the wrong magnetic order, or give one to a crystal that really has none."], "caution": "The crystal's structure or ground state is in some doubt; see the notes after the results.", "structure": {"cell": {"a": 10.25, "b": 6.003, "c": 6.144, "beta": 124.44}, "sites": [["Ac", "4i", 0.2472, 0, 0.7363], ["Pu", "2a", 0, 0, 0], ["Pu", "2d", 0, 0.5, 0.5], ["N", "4i", 0.2212, 0, 0.1485], ["N", "8j", 0.044, 0.2633, 0.3095]], "relaxed_in": "r²SCAN", "starting_structure": "a calculated one from the Alexandria database"}, "values": {"band_gap_eV": 1.72, "gap_type": "indirect, but nearly direct", "least_direct_gap_eV": 1.73, "band_gap_with_spin_orbit_eV": null}, "ground_state": {"method": "r²SCAN", "program": "dft", "energy_above_hull_meV_per_atom": 0, "band_gap_eV": 0.65, "band_gap_with_spin_orbit_eV": 0.48, "magnetic_order": "antiferromagnetic", "kind_of_order_is_decided_in_this_method": false}, "notes_on_the_results": {"notes": ["HSE06 with spin–orbit coupling isn't set up here for magnets. The change that the coupling makes in r²SCAN would leave a gap of 1.55 eV, but what it does to this partly filled shell there needn't hold in HSE06.", "The remaining notes are on the crystal's structure and ground state.", "The ground state's moments on plutonium are the spins alone, without the orbital moments that spin–orbit coupling brings. The real moments on plutonium, and their order, may be quite different, or they may vanish.", "A run with spin–orbit coupling can settle in several states, so it was started both afresh and from the saved density of a run without the coupling. The two ended 2 meV per Pu atom apart, which is too close to rank. The values with the coupling are those of the start from the density, and the fresh start had a gap of 0.42 eV. These starts can't rule out a still lower state. Each run that read the density was on the DFT code, and its time includes a repeat of the run that saved it."]}, "run_times": {"this_property": ["HSE06 single point with band energies, 2 runs (20 atoms, 24 k-points, bands at 5 k-points, spin-polarised): 7.1 to 9.2 min each on 32 vCPUs (AMD EPYC).", "PBEsol+U single point, 2 runs (20 atoms, 8 k-points, spin-polarised): 9 to 14 s each on 4 vCPUs (AMD EPYC).", "PBEsol+U search for the lowest filling of the orbitals (20 atoms, 8 k-points, spin-polarised, light settings): 2.2 min on 4 vCPUs (AMD EPYC).", "Together these used 8.9 vCPU-hours."]}}